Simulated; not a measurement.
{"formula": "KYbSiS4", "space_group": "P2_1", "property": "electric field gradients and quadrupole couplings", "method": {"name": "r²SCAN", "program": "dft", "known_error": "In our tests on 74 crystals, none a known magnet or with a U, 83 quadrupole couplings lay typically 10% from the measured ones, but small ones can be far off, and in four salts with nearly degenerate d orbitals Fe's Mössbauer splittings were mostly 1.6 to 3 times too large."}, "notes": ["The gradients are for atoms at rest. Vzz is the tensor's principal value of largest size. A coupling is the size of eQVzz/h, for the isotope's tabulated quadrupole moment Q (Stone, IAEA, INDC(NDS)-0833, 2021). A site's number counts its element's sites in the structure's order.", "Spin–orbit coupling is left out, which can move the gradients at and beside Yb. In our tests it moved some heavy elements' by next to nothing, and Bi's in Bi₂Se₃ by over half.", "The remaining notes are on the crystal's structure and ground state.", "r²SCAN binds trivalent Yb too weakly, by about 0.6 eV for each Yb atom beyond its usual error, and divalent YbCl₂ by 0.4, in our tests against measurement. It also puts Yb's filled 4f levels too high, which narrows the gap of a compound of divalent Yb or closes it.", "Beside the open 4f shell of trivalent Ce, Eu or Yb, the gap in r²SCAN usually opens at the 4f levels, and was 4 to 8 times too narrow in our tests on five oxides.", "r²SCAN can choose the wrong magnetic order, or give one to a crystal that really has none."], "caution": "The crystal's structure or ground state is in some doubt; see the notes after the results.", "structure": {"cell": {"a": 6.398, "b": 6.619, "c": 8.54, "beta": 107.35}, "sites": [["K", "2a", 0.2347, 0, 0.4359], ["Yb", "2a", 0.2658, 0.97, 0.947], ["Si", "2a", 0.2797, 0.5182, 0.1737], ["S", "2a", 0.0735, 0.5758, 0.9329], ["S", "2a", 0.0827, 0.5195, 0.3313], ["S", "2a", 0.4779, 0.2479, 0.7804], ["S", "2a", 0.4717, 0.2515, 0.1973]], "relaxed_in": "r²SCAN", "starting_structure": "a measured one from the Crystallography Open Database"}, "values": {"sites": {"K": {"Vzz_1e21_V_per_m2": 0.9, "asymmetry": 0.55, "Vzz_axis": "at 52° to its shortest bond (to S)", "isotope": "39K", "quadrupole_coupling_size_MHz": 1.32, "highest_NQR_line_MHz": 0.691}, "Yb": {"Vzz_1e21_V_per_m2": null}, "Si": {"Vzz_1e21_V_per_m2": -0.9, "asymmetry": 0.64}, "S1": {"Vzz_1e21_V_per_m2": 7.98, "asymmetry": 0.29, "isotope": "33S", "quadrupole_coupling_size_MHz": 13.4, "highest_NQR_line_MHz": 6.79}, "S2": {"Vzz_1e21_V_per_m2": 9.34, "asymmetry": 0.2, "isotope": "33S", "quadrupole_coupling_size_MHz": 15.7, "highest_NQR_line_MHz": 7.89}, "S3": {"Vzz_1e21_V_per_m2": 7.83, "asymmetry": 0.19, "isotope": "33S", "quadrupole_coupling_size_MHz": 13.1, "highest_NQR_line_MHz": 6.61}, "S4": {"Vzz_1e21_V_per_m2": 8.16, "asymmetry": 0.07, "isotope": "33S", "quadrupole_coupling_size_MHz": 13.7, "highest_NQR_line_MHz": 6.85}}}, "ground_state": {"method": "r²SCAN", "program": "dft", "energy_above_hull_meV_per_atom": 0, "magnetic_order": "antiferromagnetic"}, "notes_on_the_results": {"notes": ["In 10²¹ V/m², Vzz comes out as −4.9 (asymmetry 0.63) at Yb. That isn't given as a value, since the f shell may be partly filled, and this calculation can't be relied on for which of its orbitals are filled.", "The gradients are those of the magnetic state, whose order, uneven filling of the orbitals or slight distortion can give a site a gradient or an asymmetry that the structure's symmetry forbids. Where it makes a site's atoms differ, the largest is given. Vzz runs from −4.90 to −4.75 at Yb. An NQR line leaves out the hyperfine field of that order, which would split it.", "The remaining notes are on the crystal's structure and ground state.", "Learned potentials relaxed some other structures of this formula and put them higher, and DFT didn't calculate them, so one may still be lower."]}, "run_times": {"this_property": ["r²SCAN single point with electric field gradients (28 atoms, 63 k-points, spin-polarised): 2.1 min on 16 vCPUs (AMD EPYC)."]}}